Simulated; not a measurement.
{"formula": "TaVW", "space_group": "Imma", "property": "surface energy and work function", "of": {"face": "(1 0 1)", "terminations": ["half a plane of Ta, with V at 0.52 Å beneath it as cut", "half a plane of Ta, with VW2 at 1.57 Å beneath it as cut"]}, "method": {"name": "r²SCAN on a slab", "program": "dft", "known_error": "In our r²SCAN tests, work functions were 0.2 eV too low on average and up to 0.7 (37 faces of 16 crystals), and five elements' mean surface energies within 21% of measurement; compounds' are untested."}, "notes": ["The surface stress is rough: in our test on one face of a metal, it went from 0.8 to 1.9 N/m with the mesh and the thickness.", "The cut leaves half of one plane on each side, and a face that ends in a whole plane can have very different values.", "The cut breaks 21.7 Ta–W (3.01 to 3.02 Å), 17.3 Ta–V (3.01 to 3.04 Å), 8.7 Ta–Ta (3.13 to 3.17 Å), 8.7 V–W (2.57 Å) and 4.3 V–V (2.55 Å) bonds per nm², for the two new faces together.", "The slab's two sides differ, so its energy and stress are their means, and any pair of numbers is in the order of the terminations.", "The slab is bare and stoichiometric. A learned potential (PET-OMat) chose its cut and starting positions, from which r²SCAN relaxed it, with its middle held. A reconstruction may have been missed, and no other thickness was tried.", "The values leave out spin–orbit coupling."], "values": {"mean_surface_energy_J_per_m2": 3.6, "work_function_eV": [3.82, 4.08], "mean_tensile_surface_stress_averaged_over_directions_N_per_m": 2.3, "outer_atoms_move_out_from_slab_middle_A": [{"Ta": -0.31}, {"Ta": -0.38}]}, "structure": {"cell": {"a": 5.106, "b": 5.2, "c": 7.267}, "sites": [["Ta", "4e", 0, 0.25, 0.6249], ["V", "4c", 0.25, 0.25, 0.25], ["W", "4a", 0, 0, 0]], "relaxed_in": "r²SCAN", "starting_structure": "a calculated one, made by putting other elements into a structure from the Materials Project or the Crystallography Open Database and relaxing it with the learned potential PET-OMat", "slab": {"atoms": 48, "thickness_A": 16.7, "surface_cell": {"a": 5.15, "b": 8.97, "gamma": 90.7}}}, "ground_state": {"method": "r²SCAN", "program": "dft", "energy_above_hull_meV_per_atom": 12, "magnetic_order": "none"}, "notes_on_the_results": {"notes": ["Another cut of this face gives 3.59 J/m², as the mean of its two sides."]}, "run_times": {"this_property": ["The learned potential PET-OMat, first guess at the structure, which DFT may not use (6 atoms): 7 s on 4 vCPUs (Intel Xeon).", "The learned potential PET-OMat, screening and relaxations of candidate slabs, 4 runs (at most 112 atoms): from 42 s (1 face) to 2.4 min (12 faces) on 16 vCPUs, summing to 4.5 min.", "r²SCAN relaxation in a fixed cell, 2 runs (24 atoms, cell with vacuum, 6 steps): 2.1 min (49 k-points) and 4.0 min (56 k-points) on 4 vCPUs (Intel Xeon).", "r²SCAN relaxation in a fixed cell (48 atoms, 32 k-points, cell with vacuum, 7 steps): 2.8 min on 16 vCPUs (Intel Xeon).", "r²SCAN single point, 7 runs: from 52 s (6 atoms, 1,936 k-points) to 3.6 min (48 atoms, 66 k-points, cell with vacuum) on 4 vCPUs, summing to 12 min.", "r²SCAN relaxation in a fixed cell, 2 runs (cell with vacuum): 43 s (24 atoms, 64 k-points, 5 steps) and 4.0 min (48 atoms, 35 k-points, 7 steps) on 16 vCPUs (AMD EPYC).", "r²SCAN single point, 3 runs: from 46 s (12 atoms, 1,232 k-points) to 2.5 min (48 atoms, 77 k-points, cell with vacuum) on 16 vCPUs (AMD EPYC), summing to 4.1 min.", "Together these used 5.5 vCPU-hours.", "These runs were for 5 cuts of its faces together."]}}